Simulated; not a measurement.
{"material": "Ir(001) on MoO₃(100) (molybdite structure)", "family": "metal films on oxides and halides", "design": {"metal": "Ir(001)", "substrate": "MoO3(100)"}, "interface": "Ir(001) on MoO₃(100) (molybdite structure)", "metal_structure": "fcc", "model": "A clean film on a clean face, at 0 K. It is strained to a common cell with at least six of its atoms to a layer, and never to a smaller one or a multiple of that, even where the two lattices match, so it usually meets the face at many different sites. The work of adhesion is the work to part them, or twice the metal's surface energy if that is less. The contact angle follows from it by the Young–Dupré equation.", "method": "r²SCAN+rVV10 with PAW at 450 eV, in the DFT code. The learned potential PET-MAD searched for the face's reconstruction and the film's placing, and DFT relaxed the lowest that it found, with the ceramic's lower half held and the film's outer layers rigid. There is no dipole correction. Each material's crystal and surface energy, and an insulator's band edges, were calculated once beforehand, and aren't among this design's timed runs.", "check_against_measurements": {"summary": "The work of adhesion was compared with published wetting, mostly read at second hand (Harding 1970, Ogino 1973, Li 1992, Gladkikh 2015, and others). Nearly all is of liquid drops, whose works were divided by 0.78, the median ratio of the liquids' measured tensions to the calculated surface energies. On 46 pairs, changes were 0.73 J/m² off, against 0.84 for predicting none, but changes of substrate alone were no better than predicting none, and Fe, Co and Ni on silica came out about 1 J/m² too low. So the least change is supported only for a change of metal. A single contact angle, fitted to all pairs, does better, at 0.60. Pairs that reacted in the laboratory were left out, though some are allowed here, such as Ti on MgO. The angle was not scored, and the height and the barrier are unchecked. Three pairs that were found later, on Y₂O₃ and BaTiO₃, were missed by 0.4 to 0.6 J/m², and leave those figures nearly as they are. Only 16 of the listed crystals were compared, so the rest are unchecked, as are films of Sb, Bi and compounds.", "properties": {"work of adhesion": {"bar": "missed, with an error in a change of 0.73 J/m² where at most 0.45 was allowed, and 73% of signs right where 80% were needed", "least_change_taken_as_resolved": "0.8 J/m²"}}, "failed": {"a work of adhesion's change between two substrates": "an error in a change of 0.68 J/m², against a bar of 0.45 and 0.60 for predicting no change"}}, "warnings": ["A barrier below about 1 eV may be no barrier at all, since r²SCAN's Fermi level stops near its own conduction edge, which lies up to 0.8 eV below HSE06's.", "There is no Hubbard U, and no spin unless the metal is a magnet, so electrons that pass to the oxide's cations are poorly described."], "work_of_adhesion_J_per_m2": 0.99, "work_to_part_J_per_m2": 0.99, "work_to_part_before_sides_relax_J_per_m2": 1.55, "work_to_part_by_PET_MAD_J_per_m2": 0.65, "given_back_as_sides_relax_J_per_m2": {"film": 0.08, "ceramic": 0.47}, "contact_angle_degrees": 136, "metal_surface_energy_J_per_m2": 3.55, "ceramic_surface_energy_mean_of_both_faces_J_per_m2": 0.21, "first_layer_above_highest_ceramic_atom_angstrom": 1.87, "first_layer_to_nearest_ceramic_atom": {"Ir–O": {"least_angstrom": 1.95, "mean_angstrom": 2.46, "film_atoms": 10, "film_atoms_near_the_least": 5, "near_means_within_angstrom": 0.35}, "Ir–Mo": {"least_angstrom": 3.68, "mean_angstrom": 3.95, "film_atoms": 10, "film_atoms_near_the_least": 6, "near_means_within_angstrom": 0.35}}, "in_the_top_angstrom_of_a_cell_of_the_bare_face": "1 O", "area_angstrom2": 71.8, "film_principal_strains": [0.0185, -0.0411], "angle_as_laid_between_film_shortest_in_plane_bond_and_face_shortest_repeat_degrees": 8.6, "k_mesh": [3, 3, 1], "electron_barrier_with_HSE06_edges_eV": 0.38, "ceramic_HSE06_gap_on_its_mesh_eV": 3.27, "barrier_range_over_the_middle_atoms_eV": 0.58, "barrier_definition": "The bulk's HSE06 conduction edge, lined up on the electrostatic potential at the slab's middle atoms, less the slab's r²SCAN+rVV10 Fermi level. The range is the span of those atoms' line-ups. That span is between single sites of a thin, relaxed slab, and isn't the mean's error. In 173 test designs the innermost atoms alone moved the mean by at most about 0.25 eV.", "bulk_HSE06_and_r2SCAN_edges_seconds_on_16_CPUs": 131, "crystals": ["MoO₃ is indexed in Pnma, with a = 13.792 Å, b = 3.677 Å, c = 3.905 Å, as DFT relaxed it."], "structure_relaxed_by_PET_MAD": {"cell_angstrom": [[-7.353, 3.905, 0.0], [-3.677, -7.81, 0.0], [0.0, 0.0, 31.988]], "elements": ["O", "O", "O", "O", "O", "Mo", "Mo", "Mo", "Mo", "Mo", "O", "O", "O", "O", "O", "O", "O", "O", "O", "O", "O", "O", "O", "O", "O", "O", "O", "O", "O", "O", "Mo", "Mo", "Mo", "Mo", "Mo", "O", "O", "O", "O", "O", "O", "O", "O", "O", "O", "Mo", "Mo", "Mo", "Mo", "Mo", "O", "O", "O", "O", "O", "O", "O", "O", "O", "O", "O", "O", "O", "O", "O", "O", "O", "O", "O", "O", "Mo", "Mo", "Mo", "Mo", "Mo", "O", "O", "O", "O", "O", "Ir", "Ir", "Ir", "Ir", "Ir", "Ir", "Ir", "Ir", "Ir", "Ir", "Ir", "Ir", "Ir", "Ir", "Ir", "Ir", "Ir", "Ir", "Ir", "Ir", "Ir", "Ir", "Ir", "Ir", "Ir", "Ir", "Ir", "Ir", "Ir", "Ir", "Ir", "Ir", "Ir", "Ir", "Ir", "Ir", "Ir", "Ir", "Ir", "Ir"], "positions_angstrom": [[-4.598, -1.819, 5.5], [-4.598, 2.086, 5.5], [-0.921, -1.819, 5.5], [-4.598, -5.724, 5.5], [-8.274, -1.819, 5.5], [-4.598, -1.655, 7.159], [-4.598, 2.25, 7.159], [-0.921, -1.655, 7.159], [-4.598, -5.56, 7.159], [-8.274, -1.655, 7.159], [-4.598, -3.825, 7.38], [-4.598, 0.08, 7.38], [-8.274, 0.08, 7.38], [-0.921, 0.08, 7.38], [-8.274, -3.825, 7.38], [-6.436, -1.954, 7.696], [-6.436, 1.951, 7.696], [-2.76, -1.954, 7.696], [-6.436, -5.859, 7.696], [-2.76, -5.859, 7.696], [-4.597, -1.952, 9.528], [-4.597, 1.953, 9.528], [-0.921, -1.952, 9.528], [-4.597, -5.857, 9.528], [-8.274, -1.952, 9.528], [-6.436, -0.08, 9.838], [-10.112, -3.985, 9.838], [-2.759, -0.08, 9.838], [-6.436, -3.985, 9.838], [-2.759, -3.985, 9.838], [-6.435, -2.256, 10.062], [-6.435, 1.65, 10.062], [-2.759, -2.256, 10.062], [-6.435, -6.161, 10.062], [-10.112, -2.256, 10.062], [-6.434, -2.087, 11.723], [-6.434, 1.818, 11.723], [-2.758, -2.087, 11.723], [-6.434, -5.992, 11.723], [-10.111, -2.087, 11.723], [-4.591, -0.124, 12.546], [-8.288, -4.076, 12.548], [-0.893, -0.106, 12.585], [-4.653, -4.022, 12.534], [-8.247, -0.132, 12.523], [-4.6, -0.284, 14.196], [-8.274, -4.206, 14.2], [-0.908, -0.295, 14.237], [-4.624, -4.201, 14.186], [-8.269, -0.313, 14.175], [-4.607, -2.029, 14.433], [-4.606, 1.863, 14.475], [-8.267, 1.866, 14.427], [-4.604, -5.94, 14.419], [-8.26, -2.058, 14.414], [-6.47, -3.94, 14.852], [-6.429, -0.005, 14.813], [-2.762, -3.941, 14.742], [-2.773, 0.014, 14.836], [-10.074, -3.915, 14.89], [-4.61, -0.004, 16.714], [-8.251, -3.938, 16.891], [-0.919, -0.014, 16.508], [-4.585, -3.964, 16.488], [-8.303, -0.061, 16.487], [-6.44, -1.89, 16.829], [-6.468, 1.983, 16.942], [-2.768, -1.895, 16.762], [-6.403, -5.798, 17.114], [-2.764, -5.839, 17.048], [-6.375, -3.608, 17.102], [-6.482, 0.242, 17.039], [-2.763, -3.616, 16.957], [-2.744, 0.264, 17.044], [-10.131, -3.675, 17.117], [-5.961, -3.561, 18.806], [-6.774, 0.017, 18.761], [-2.765, -3.698, 18.707], [-2.567, -0.135, 18.739], [-10.414, -3.973, 18.84], [-12.71, 0.956, 20.693], [-10.095, 0.537, 20.655], [-7.474, 0.147, 20.679], [-12.268, 3.691, 20.814], [-13.024, -1.808, 20.821], [-10.459, -2.179, 20.805], [-7.921, -2.588, 20.828], [-9.714, 3.278, 20.664], [-10.758, -4.915, 20.675], [-15.545, -1.424, 20.823], [-13.748, 2.5, 22.644], [-11.18, 2.052, 22.565], [-8.605, 1.734, 22.516], [-6.055, 1.346, 22.633], [-14.117, -0.226, 22.669], [-11.54, -0.617, 22.635], [-8.961, -0.956, 22.618], [-14.495, -3.0, 22.671], [-11.928, -3.388, 22.639], [-9.352, -3.752, 22.667], [-12.654, 0.936, 24.571], [-10.08, 0.546, 24.571], [-7.507, 0.155, 24.571], [-12.286, 3.67, 24.571], [-13.022, -1.798, 24.571], [-10.448, -2.188, 24.571], [-7.875, -2.579, 24.571], [-9.713, 3.279, 24.571], [-10.816, -4.922, 24.571], [-15.595, -1.407, 24.571], [-13.757, 2.498, 26.488], [-11.184, 2.108, 26.488], [-8.61, 1.717, 26.488], [-6.036, 1.327, 26.488], [-14.125, -0.236, 26.488], [-11.551, -0.626, 26.488], [-8.978, -1.016, 26.488], [-14.492, -2.969, 26.488], [-11.919, -3.36, 26.488], [-9.345, -3.75, 26.488]]}, "structure_relaxed_by_DFT": {"cell_angstrom": [[-7.353, 3.905, 0.0], [-3.677, -7.81, 0.0], [0.0, 0.0, 31.988]], "elements": ["O", "O", "O", "O", "O", "Mo", "Mo", "Mo", "Mo", "Mo", "O", "O", "O", "O", "O", "O", "O", "O", "O", "O", "O", "O", "O", "O", "O", "O", "O", "O", "O", "O", "Mo", "Mo", "Mo", "Mo", "Mo", "O", "O", "O", "O", "O", "O", "O", "O", "O", "O", "Mo", "Mo", "Mo", "Mo", "Mo", "O", "O", "O", "O", "O", "O", "O", "O", "O", "O", "O", "O", "O", "O", "O", "O", "O", "O", "O", "O", "Mo", "Mo", "Mo", "Mo", "Mo", "O", "O", "O", "O", "O", "Ir", "Ir", "Ir", "Ir", "Ir", "Ir", "Ir", "Ir", "Ir", "Ir", "Ir", "Ir", "Ir", "Ir", "Ir", "Ir", "Ir", "Ir", "Ir", "Ir", "Ir", "Ir", "Ir", "Ir", "Ir", "Ir", "Ir", "Ir", "Ir", "Ir", "Ir", "Ir", "Ir", "Ir", "Ir", "Ir", "Ir", "Ir", "Ir", "Ir"], "positions_angstrom": [[-4.598, -1.819, 5.5], [-4.598, 2.086, 5.5], [-0.921, -1.819, 5.5], [-4.598, -5.724, 5.5], [-8.274, -1.819, 5.5], [-4.598, -1.655, 7.159], [-4.598, 2.25, 7.159], [-0.921, -1.655, 7.159], [-4.598, -5.56, 7.159], [-8.274, -1.655, 7.159], [-4.598, -3.825, 7.38], [-4.598, 0.08, 7.38], [-8.274, 0.08, 7.38], [-0.921, 0.08, 7.38], [-8.274, -3.825, 7.38], [-6.436, -1.954, 7.696], [-6.436, 1.951, 7.696], [-2.76, -1.954, 7.696], [-6.436, -5.859, 7.696], [-2.76, -5.859, 7.696], [-4.597, -1.952, 9.528], [-4.597, 1.953, 9.528], [-0.921, -1.952, 9.528], [-4.597, -5.857, 9.528], [-8.274, -1.952, 9.528], [-6.436, -0.08, 9.838], [-10.112, -3.985, 9.838], [-2.759, -0.08, 9.838], [-6.436, -3.985, 9.838], [-2.759, -3.985, 9.838], [-6.435, -2.256, 10.062], [-6.435, 1.65, 10.062], [-2.759, -2.256, 10.062], [-6.435, -6.161, 10.062], [-10.112, -2.256, 10.062], [-6.434, -2.087, 11.723], [-6.434, 1.818, 11.723], [-2.758, -2.087, 11.723], [-6.434, -5.992, 11.723], [-10.111, -2.087, 11.723], [-4.596, -0.118, 12.527], [-8.286, -4.075, 12.531], [-0.887, -0.102, 12.567], [-4.666, -4.016, 12.518], [-8.246, -0.127, 12.502], [-4.604, -0.255, 14.186], [-8.28, -4.171, 14.19], [-0.911, -0.266, 14.228], [-4.632, -4.173, 14.178], [-8.278, -0.281, 14.161], [-4.613, -2.015, 14.402], [-4.614, 1.878, 14.446], [-8.274, 1.877, 14.398], [-4.616, -5.929, 14.389], [-8.266, -2.047, 14.379], [-6.476, -3.949, 14.847], [-6.436, -0.022, 14.799], [-2.771, -3.961, 14.714], [-2.777, 0.001, 14.815], [-10.082, -3.921, 14.875], [-4.612, 0.002, 16.693], [-8.264, -3.936, 16.876], [-0.928, -0.001, 16.479], [-4.583, -3.952, 16.46], [-8.317, -0.06, 16.45], [-6.445, -1.908, 16.841], [-6.483, 1.958, 16.922], [-2.765, -1.922, 16.762], [-6.403, -5.809, 17.128], [-2.781, -5.853, 17.083], [-6.378, -3.649, 17.099], [-6.493, 0.205, 17.021], [-2.768, -3.655, 16.968], [-2.748, 0.236, 17.035], [-10.142, -3.707, 17.111], [-5.938, -3.549, 18.801], [-6.812, 0.02, 18.747], [-2.761, -3.69, 18.717], [-2.578, -0.148, 18.736], [-10.441, -4.035, 18.825], [-12.693, 0.975, 20.63], [-10.084, 0.569, 20.635], [-7.482, 0.155, 20.621], [-12.263, 3.694, 20.764], [-13.01, -1.806, 20.773], [-10.45, -2.163, 20.766], [-7.918, -2.585, 20.764], [-9.702, 3.292, 20.627], [-10.759, -4.923, 20.622], [-15.55, -1.415, 20.755], [-13.742, 2.501, 22.578], [-11.182, 2.071, 22.528], [-8.596, 1.74, 22.501], [-6.043, 1.343, 22.572], [-14.113, -0.218, 22.589], [-11.537, -0.613, 22.578], [-8.953, -0.963, 22.562], [-14.494, -2.986, 22.599], [-11.92, -3.376, 22.582], [-9.341, -3.746, 22.594], [-12.646, 0.942, 24.52], [-10.073, 0.552, 24.52], [-7.499, 0.161, 24.52], [-12.279, 3.676, 24.52], [-13.014, -1.792, 24.52], [-10.44, -2.182, 24.52], [-7.867, -2.573, 24.52], [-9.705, 3.285, 24.52], [-10.808, -4.916, 24.52], [-15.588, -1.401, 24.52], [-13.749, 2.504, 26.437], [-11.176, 2.114, 26.437], [-8.602, 1.723, 26.437], [-6.028, 1.332, 26.437], [-14.117, -0.23, 26.437], [-11.543, -0.62, 26.437], [-8.97, -1.011, 26.437], [-14.484, -2.963, 26.437], [-11.911, -3.354, 26.437], [-9.337, -3.744, 26.437]]}, "notes_on_the_results": {"warnings": ["The ceramic itself would cleave for less than the work of adhesion, at 0.42 J/m²."]}, "run_times": ["search of a film's placings with PET-MAD (120 atoms): 85 s on 16 vCPUs (Intel Xeon).", "r²SCAN+rVV10 relaxation of a slab, 5 runs (40 to 120 atoms): 29 to 338 s each on 16 vCPUs (AMD EPYC, Intel Xeon).", "r²SCAN+rVV10 levels of a slab (120 atoms): 140 s on 16 vCPUs (Intel Xeon)."]}